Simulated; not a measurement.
{"formula": "RaFeRuO6", "space_group": "P312", "property": "relaxed structure and formation energy", "method": {"name": "r²SCAN+U (U = 2.5 eV on Fe)", "program": "dft", "known_error": "On oxides and halides with a U in our tests, it missed measured formation enthalpies by 0.03 eV per atom and volumes by 1% on average."}, "notes": ["DFT took every step of the relaxation. No distortion of lower symmetry was looked for, except any that an order of spins or orbitals brings, so the crystal may be unstable against one.", "The values with spin–orbit coupling rest on a further run, with no atom moved and the spins started along c. All the others leave it out.", "The hull is built from a list of measured and predicted phases of these elements, in the same method. Most of those were relaxed by a learned potential and then loosely by DFT, which in a few left the potential's cell as it was.", "The energies of the metals with a U, and of O₂, F₂ and Cl₂, each have a shift that is fitted to measured formation enthalpies.", "The formation energy is relative to bcc Ra, Fe's fitted energy, hcp Ru and O₂'s fitted energy.", "Our list of phases has no other structure of this formula, so none was compared.", "Nearly all the compounds of Ra from which the hull is built are copies of like elements' compounds, so a missing competing phase is likelier than usual.", "Radium has no stable isotope, so this crystal is radioactive.", "Its gap is called direct or indirect in the zone of the magnetic cell, which is twice as large as the crystal's primitive cell and folds its bands.", "The magnetic orders were compared without spin–orbit coupling, which is strong on Ru, and can change which is lowest.", "r²SCAN+U can choose the wrong magnetic order, or give one to a crystal that really has none."], "caution": "Some of these results are doubtful; see the notes after them.", "structure": {"cell": {"a": 5.105, "c": 5.864}, "sites": [["Ra", "1a", 0, 0, 0], ["Fe", "1d", "1/3", "2/3", 0.5], ["Ru", "1f", "2/3", "1/3", 0.5], ["O", "6l", 0.0114, 0.3945, 0.6796]], "relaxed_in": "r²SCAN+U (U = 2.5 eV on Fe)", "before_relaxation": {"source": "a guess, made by putting other elements into another crystal's structure, with its cell estimated from like compounds, by learned potentials and a fit to DFT's volumes", "space_group": "P312", "cell": {"a": 5.125, "c": 5.647}, "sites": [["Ra", "1a", 0, 0, 0], ["Fe", "1d", "1/3", "2/3", 0.5], ["Ru", "1f", "2/3", "1/3", 0.5], ["O", "6l", 0.0084, 0.3975, 0.6892]]}}, "values": {"formation_energy_eV_per_atom": -1.642, "energy_above_hull_meV_per_atom": 78, "band_gap_eV": 0.38, "gap_is_direct": true, "least_direct_gap_eV": 0.38, "density_g_per_cm3": 6.01, "volume_Å3_per_atom": 14.71, "magnetic_order": "antiferromagnetic", "kind_of_order_is_decided_in_this_method": true, "net_moment_μB_per_formula_unit": 0.0, "formation_energy_with_spin_orbit_eV_per_atom": -1.643, "band_gap_with_spin_orbit_eV": 0.31, "dimensions_of_bonding": 3, "is_polar": false, "nearest_neighbours_Å": {"Fe–O": 1.86, "Ru–O": 1.94, "Ra–O": 2.73}, "neighbours": {"Ra": "6 O at 2.73 Å [RaO₆ octahedron, angles 78 to 103°; 6 more O at 3.64 Å]", "Fe": "6 O at 1.86 Å [FeO₆ octahedron, angles 80 to 99°]", "Ru": "6 O at 1.94 Å [RuO₆ octahedron, angles 76 to 99°]", "O": "1 Fe at 1.86 Å, 1 Ru at 1.94 Å (Fe–O–Ru 102°) and 1 Ra at 2.73 Å"}, "shortest_distances_of_other_pairs_Å": {"Fe–Ru": 2.95}, "lowest_mixture_of_other_formulas": [{"formula": "RaRuO4", "space_group": "P2_1/c", "share_of_atoms": 0.667, "formation_energy_eV_per_atom": -1.869, "structure_is_by_analogy": true}, {"formula": "Fe2O3", "space_group": "R-3c", "share_of_atoms": 0.278, "formation_energy_eV_per_atom": -1.703, "structure_is_from": "the Materials Project"}, {"formula": "O2", "share_of_atoms": 0.056}], "energy_above_that_mixture_meV_per_atom": 78}, "notes_on_the_results": {"notes": ["Through its 6 O, Ra shares corners with 6 Fe and 6 Ru. Through its 6 O, Fe shares edges with 3 Ru, and corners with 6 Ra. Through its 6 O, Ru shares edges with 3 Fe, and corners with 6 Ra.", "The relaxed crystal is itself among the listed phases, one built by analogy with a form of BaFeRuO₆.", "Occupations of the d shells' natural orbitals, out of 1 for each spin, with U = 2.5 eV on Fe: Fe, majority 0.99 × 3, 0.67 × 2 and minority 0.41 × 2, 0.30 × 2, 0.17.", "The electrons with a U may settle in several states, and this is the lowest that a search found in this cell.", "Spin–orbit coupling changes the gap by at most a third, and on average narrows the direct gaps by under a third of the least one, so the bands are taken not to be inverted by it.", "The crystal has moments on Ru, which has no U, and in our tests on such compounds the gap in r²SCAN+U was typically a third of HSE06's."]}, "run_times": {"relaxation_and_ground_state": ["r²SCAN+U single point, 25 runs: from 21 s (9 atoms, 5×5×5 k-mesh, light settings) to 2.1 min (9 atoms, 8×8×8 k-mesh, spin-polarised) on 4 vCPUs (Intel Xeon), summing to 21 min.", "r²SCAN+U single point, 6 runs (18 atoms, spin-polarised): from 18 s to 45 s (both of those: 96 k-points, light settings) on 16 vCPUs, summing to 2.9 min.", "r²SCAN+U search for the lowest filling of the orbitals, 2 runs (spin-polarised, light settings): 27 s (9 atoms, 3×3×3 k-mesh) and 27 s (18 atoms, 12 k-points) on 4 vCPUs (Intel Xeon).", "r²SCAN+U relaxation, 4 runs: from 7 s (9 atoms, 448 k-points, 2 steps) to 74 s (18 atoms, 75 k-points, spin-polarised, 6 steps) on 16 vCPUs, summing to 3.8 min.", "r²SCAN+U relaxation (9 atoms, 150 k-points, 17 steps): 6.3 min on 4 vCPUs (Intel Xeon).", "r²SCAN+U single point with band energies, 4 runs (18 atoms, spin-polarised): from 36 s (75 k-points, bands at 12 k-points) to 97 s (256 k-points, bands at 63 k-points) on 16 vCPUs (Intel Xeon), summing to 4.5 min.", "r²SCAN+U+SOC single point with band energies, 2 runs (18 atoms, 75 k-points): 56 s (bands at 12 k-points) and 2.6 min (with a search for the band edges over many further k-points) on 16 vCPUs (AMD EPYC).", "Together these used 5.8 vCPU-hours."]}}